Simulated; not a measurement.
{"reaction": "MoF5(OMe) → MoF5 + OMe", "what": "Loss of OMe from pentafluoro(methoxo)molybdenum as a radical, in the gas", "ligands": {"OMe": "methoxo"}, "about": "Each species is calculated as one uncharged molecule in vacuum, in its lowest form found, whatever its form in a real solid, liquid or vapour. Molecules are chosen to fill series, and some have never been made.", "series": ["Loss of X from MoF5X as a radical, in the gas", "Loss of OMe from Mo(OMe)Z5 as a radical, in the gas"], "method": {"program": "The DFT code, in Gaussian basis sets, with all electrons and scalar relativity (X2C).", "structures": "Shapes, conformers and spins were searched with the learned potential OrbMol-v2. The lowest few of each spin were then relaxed in PBE0-D3(BJ), which also gave the harmonic vibrations. That used x2c-TZVPPall on C and H, and the energies' basis on other atoms.", "energies": "Single points on those structures, each with a search for lower electronic states, in x2c-TZVPPall (quadruple zeta from K on) with added diffuse functions, and with no counterpoise correction. Open shells are unrestricted, and so is a singlet where that lowers it. Each species has the spin that is lowest in ωB97M-V, which is the main method. ωB97M(2) is a double hybrid. Its second-order term can fail badly for a partly filled d shell, above all in the first row.", "CCSD(T)": "On restricted Hartree–Fock orbitals, in x2c-TZVPPall, plus MP2's change on going to x2c-QZVPPall with added diffuse functions. Hf to Hg instead have cc-pwCVTZ-PP and cc-pwCVQZ-PP, with core potentials. The valence is correlated, with any shells just under it, and the rest is frozen. It isn't extrapolated to a complete basis.", "thermal_terms": "An ideal gas at 1 bar, of rigid rotors with PBE0-D3(BJ)'s unscaled harmonic vibrations. The entropy of modes under about 100 cm⁻¹ is damped by Grimme's formula. Only one conformer counts, so entropies and free energies of floppy molecules are rough. All the methods share these terms, and the spin–orbit shift.", "charges_and_bond_orders": "Intrinsic charges and spin populations come from the DFT code's own form of intrinsic atomic orbitals, and bond orders are Wiberg–Mayer indices in similar orbitals.", "spin_orbit_coupling": "Its shift is that of self-consistent two-component PBE0, in a triple-zeta basis with spin–orbit core potentials on heavy atoms. A light degenerate radical has its first-order lowering instead, and a free F, Cl or Br atom has its hydride's shift plus that lowering (an atom's from the DFT code's built-in PBE atom)."}, "check_against_measurements": "This reaction counts as unchecked, as the check had too few cases like it. On 30 measured transition metals' bond enthalpies (nearly all to F, Cl or methyl, and none of them to Zr or Hf), ωB97M-V is off by a mean of 18 kJ/mol (4.8%), and passes the marks that were set beforehand.", "check_of_the_search": "Of 139 random reactions that were searched again, with 2.5 times the effort and other random starts, 0 of 263 species and 2 of 32 saddles came out over 4 kJ/mol lower. The largest fall in a barrier was 41 kJ/mol (13%). The reaction enthalpies moved by a mean of 0.1 kJ/mol (0.04%). That leaves out 1 whose repeat hadn't ended.", "doubts": ["Some of these results are doubtful; see the notes after them."], "products_less_reactants": {"enthalpy_at_298_K_kJ_per_mol": {"ωB97M-V": 240.5, "PBE0-D3(BJ)": 249.3, "r²SCAN-D4": 288.1, "ωB97M(2)": 272.6, "CCSD(T)": 268.8}, "agreement": "The 5 values agree on its sign. They span 48 kJ/mol, or 20% of ωB97M-V's.", "its_parts_kJ_per_mol": {"ωB97M-V electronic energy": 257.2, "spin–orbit shift": -2.0, "PBE0-D3(BJ) zero-point energy": -18.4, "heating to 298 K": 3.7}, "PBE0-D3(BJ)_entropy_at_298_K_J_per_mol_K": 181, "ωB97M-V_Gibbs_energy_at_1_bar_kJ_per_mol": {"298 K": 187, "500 K": 149, "700 K": 113}, "D3(BJ)_dispersion's_part_of_PBE0's_value_kJ_per_mol": 8.8}, "the_broken_bond_in_PBE0-D3(BJ)": {"ligand": "OMe", "distances_Å": {"Mo–O": 1.797}, "bond_order": 1.15, "relaxed_force_constant_N_per_m": 492, "ligand's_intrinsic_charge_e": -0.08, "ligand's_Bader_charge_e": -0.29, "electronic_energy_to_part_the_unrelaxed_fragments_kJ_per_mol": 378, "their_relaxation_afterwards_kJ_per_mol": {"the rest": -106, "the ligand": -6}}, "ceilings_on_the_rate": {"method": "A rough ceiling, as no path was searched: the equilibrium constant, times the rate at which the two products would rejoin if every collision of hard spheres 5 Å across did so, and at most kT/h. A barrier to rejoining, a change of spin or the need to line up makes the real rate lower, perhaps by powers of ten. It's the forward rate alone, in the high-pressure limit, so a small molecule at a reactor's pressure can be far slower, and a surface far faster. The rates aren't checked against measurements, and an error of 10 kJ/mol changes one 8-fold at 300 °C. The methods share their entropies, whose error can be tenfold too, and isn't in the spread.", "200 °C": {"log10_of_the_rate_per_s": {"ωB97M-V": -7.2, "PBE0-D3(BJ)": -8.1, "r²SCAN-D4": -12.4, "ωB97M(2)": -10.7, "CCSD(T)": -10.3}, "spread_across_methods_in_powers_of_ten": 5.3, "in_ωB97M-V": {"set_by": "the products' parting", "ΔH_kJ_per_mol": 240, "log10_of_the_prefactor_of_exp(−ΔH/RT)_per_s": 19.3}}, "300 °C": {"log10_of_the_rate_per_s": {"ωB97M-V": -2.6, "PBE0-D3(BJ)": -3.4, "r²SCAN-D4": -6.9, "ωB97M(2)": -5.5, "CCSD(T)": -5.1}, "spread_across_methods_in_powers_of_ten": 4.3, "in_ωB97M-V": {"set_by": "the products' parting", "ΔH_kJ_per_mol": 239, "log10_of_the_prefactor_of_exp(−ΔH/RT)_per_s": 19.2}}, "400 °C": {"log10_of_the_rate_per_s": {"ωB97M-V": 0.6, "PBE0-D3(BJ)": 0.0, "r²SCAN-D4": -3.0, "ωB97M(2)": -1.8, "CCSD(T)": -1.5}, "spread_across_methods_in_powers_of_ten": 3.7, "in_ωB97M-V": {"set_by": "the products' parting", "ΔH_kJ_per_mol": 238, "log10_of_the_prefactor_of_exp(−ΔH/RT)_per_s": 19.1}}}, "species": [{"species": "MoF5(OMe)", "name": "pentafluoro(methoxo)molybdenum", "formula": "CH3F5MoO", "spin": "singlet", "starts_relaxed": {"by the learned potential": 24, "by DFT, until clearly higher": 2}, "in_PBE0-D3(BJ)": {"bonds_to_the_centre": [{"ligand": "F", "count": 4, "distances_Å": {"Mo–F": 1.836}, "bond_order": 0.77, "relaxed_force_constant_N_per_m": 417, "ligand's_intrinsic_charge_e": -0.43}, {"ligand": "F", "count": 1, "distances_Å": {"Mo–F": 1.853}, "bond_order": 0.74, "relaxed_force_constant_N_per_m": 389, "ligand's_intrinsic_charge_e": -0.46}, {"ligand": "OMe", "count": 1, "distances_Å": {"Mo–O": 1.797}, "bond_order": 1.15, "relaxed_force_constant_N_per_m": 492, "ligand's_intrinsic_charge_e": -0.08}], "angles_degrees": {"F–Mo–F": [84, 88, 92, 95, 173, 179], "F–Mo–O": [85, 93, 96, 169]}, "centre's_charge_e": {"intrinsic": 2.25, "Bader": 3.22}, "dipole_moment_D": 4.73, "highest_filled_level_eV": -10.47, "orbital_gap_eV": 5.83, "zero_point_energy_kJ_per_mol": 142.8, "entropy_at_298_K_J_per_mol_K": 415, "strongest_harmonic_infrared_bands_[cm⁻¹,km/mol]": [[677, 118], [716, 643], [732, 216], [1151, 52], [1173, 211]], "atoms_Å": "Mo 0.000 0.000 0.000; F -0.541 -0.745 -1.588; F 1.784 -0.091 -0.492; F 0.029 1.616 -0.859; F 0.408 0.903 1.545; F -1.762 0.114 0.474; C 1.248 -2.604 0.994; O 0.303 -1.604 0.752; H 2.199 -2.297 0.551; H 0.901 -3.533 0.540; H 1.355 -2.733 2.072"}}, {"species": "MoF5", "name": "molybdenum pentafluoride", "formula": "F5Mo", "spin": "doublet", "⟨S²⟩_in_ωB97M-V": 0.752, "starts_relaxed": {"by the learned potential": 16, "by DFT, until clearly higher": 6}, "in_PBE0-D3(BJ)": {"bonds_to_the_centre": [{"ligand": "F", "count": 2, "distances_Å": {"Mo–F": 1.809}, "bond_order": 0.88, "relaxed_force_constant_N_per_m": 308, "ligand's_intrinsic_charge_e": -0.41}, {"ligand": "F", "count": 2, "distances_Å": {"Mo–F": 1.863}, "bond_order": 0.75, "relaxed_force_constant_N_per_m": 431, "ligand's_intrinsic_charge_e": -0.48}, {"ligand": "F", "count": 1, "distances_Å": {"Mo–F": 1.789}, "bond_order": 0.9, "relaxed_force_constant_N_per_m": 513, "ligand's_intrinsic_charge_e": -0.38}], "angles_degrees": {"F–Mo–F": [89, 90, 91, 111, 124, 178]}, "centre's_charge_e": {"intrinsic": 2.16, "Bader": 2.9}, "centre's_intrinsic_spin_population": 0.84, "dipole_moment_D": 0.72, "highest_filled_level_eV": -8.03, "orbital_gap_eV": 3.21, "zero_point_energy_kJ_per_mol": 29.0, "entropy_at_298_K_J_per_mol_K": 363, "strongest_harmonic_infrared_bands_[cm⁻¹,km/mol]": [[218, 48], [236, 8], [660, 242], [703, 349], [776, 226]], "atoms_Å": "Mo 0.000 0.000 0.000; F -1.335 -0.711 -0.993; F 1.244 -0.888 -1.066; F 0.786 1.570 -0.342; F -1.269 0.837 1.077; F 0.437 -1.081 1.383"}}, {"species": "OMe", "name": "methoxyl radical", "formula": "CH3O", "smiles": "C[O]", "spin": "doublet", "⟨S²⟩_in_ωB97M-V": 0.754}], "notes_on_the_results": {"doubts": ["ωB97M-V's reaction energy is 28 kJ/mol below CCSD(T)'s 285 (both electronic), so the main value is unsure."]}, "run_times": ["search over shapes, conformers and spins, with the learned potential OrbMol-v2, 3 runs (5 to 11 atoms): 16 to 35 s each on 4 vCPUs (AMD EPYC, Intel Xeon).", "PBE0-D3(BJ) relaxations and vibrations, in the DFT code (11 atoms): 380 s on 8 vCPUs (Intel Xeon).", "single points in four functionals, with PBE0's charges and bond orders, in the DFT code (11 atoms): 60 s on 8 vCPUs (AMD EPYC).", "PBE0-D3(BJ) relaxations and vibrations, in the DFT code, 2 runs (5 to 6 atoms): 26 to 1,062 s each on 4 vCPUs (AMD EPYC).", "single points in four functionals, with PBE0's charges and bond orders, in the DFT code, 2 runs (5 to 6 atoms): 17 to 83 s each on 4 vCPUs (AMD EPYC).", "PBE0 single points without and with spin–orbit coupling, in the DFT code, 3 runs (5 to 11 atoms): 7 to 39 s each on 4 vCPUs (AMD EPYC).", "CCSD(T) in a triple-zeta basis, and MP2 in a quadruple-zeta one, in the DFT code (11 atoms): 131 s on 16 vCPUs (AMD EPYC).", "CCSD(T) in a triple-zeta basis, and MP2 in a quadruple-zeta one, in the DFT code (6 atoms): 428 s on 8 vCPUs (AMD EPYC).", "CCSD(T) in a triple-zeta basis, and MP2 in a quadruple-zeta one, in the DFT code (5 atoms): 16 s on 4 vCPUs (AMD EPYC).", "PBE0-D3(BJ) single points of the two unrelaxed fragments, in the DFT code (6 atoms): 13 s on 4 vCPUs (AMD EPYC)."]}